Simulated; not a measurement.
{"formula": "IrCuIn2", "space_group": "Amm2", "property": "Bader charges", "method": {"name": "r²SCAN, with Bader's analysis of the density", "program": "our DFT code", "known_error": "In our tests on over 100 crystals, our DFT code's and VASP's mean charges of an element differed by 0.01 e in the median, and by about 0.3 e at most, in perchlorates, where our DFT code's match a calculation with all the electrons."}, "notes": ["Sites are numbered by element in the order of the structure's list, and are given only where an element's atoms differ by 0.05 e or more.", "A Bader charge is not an oxidation state: in a salt it's usually smaller, and in an alloy it also counts how the atoms share the space.", "Our own script averages the atoms' charges, and gives any maximum of the density on a bond between two like atoms of a non-metal or metalloid to those atoms.", "Electrons between the atoms, as in an electride, count as an atom's unless the density has a maximum there.", "The values leave out spin–orbit coupling."], "values": {"mean_charges_e": {"Ir": -1.03, "Cu": -0.2, "In": 0.62}, "charges_of_unlike_sites_e": {"In1": 0.58, "In2": 0.66}, "mean_basin_volumes_Å3": {"Ir": 20.9, "Cu": 14.3, "In": 17.0}}, "structure": {"cell": {"a": 4.276, "b": 3.185, "c": 10.168}, "sites": [["Ir", "2a", 0, 0, 0], ["Cu", "2b", 0.5, 0, 0.1505], ["In", "2a", 0, 0, 0.7268], ["In", "2b", 0.5, 0, 0.4209]], "relaxed_in": "r²SCAN", "starting_structure": "a calculated one from the Alexandria database"}, "ground_state": {"method": "r²SCAN", "program": "our DFT code", "energy_above_hull_meV_per_atom": 121, "magnetic_order": "none"}, "run_times": {"this_property": ["Our DFT code, r²SCAN single point with Bader charges (4 atoms, 2,940 k-points): 41 s on 4 vCPUs (AMD EPYC)."]}}